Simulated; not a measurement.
{"formula": "TlPt2Se3", "space_group": "P-3m1", "property": "point defect", "of": {"defect": "Pt vacancy", "site": ["Pt", "3e", 0.5, 0, 0]}, "method": {"name": "r²SCAN supercell at one k-point, searched from several starting structures in PBEsol, corrected for its size, and set against HSE06's band edges", "program": "VASP 6.6.1, with our DFT code for the band edges and the permittivity, and pydefect 0.10.1 for the correction"}, "notes": ["Two or more of the vacancy's holes can bond the anions around it in many ways, and the search began from few of those. In our tests on cations' vacancies a wider one lowered some states by over 1 eV, and changed the stable charges of 25 of 38, mostly by adding a positive one low in the gap. So at the charges that hold that many holes the energy may be too high, and a stable charge or a level may be missing or wrong."], "caution": "Some of these results are doubtful; see the notes after them.", "structure": {"cell": {"a": 7.465, "c": 6.019}, "sites": [["Tl", "2d", "1/3", "2/3", 0.3448], ["Pt", "1a", 0, 0, 0], ["Pt", "3e", 0.5, 0, 0], ["Se", "6i", 0.1695, 0.8305, 0.7916]], "relaxed_in": "r²SCAN", "starting_structure": "a calculated one from the Materials Project"}, "values": {"host_band_gap_eV": 0.99, "stable_charges": [2, 0, -2], "further_charges_may_be_stable": true, "transition_levels": [{"charges": "+2/0", "above_valence_band_eV": 0.03, "below_conduction_band_eV": 0.96}, {"charges": "0/-2", "above_valence_band_eV": 0.14, "below_conduction_band_eV": 0.84}], "formation_energy_with_fermi_level_at_valence_band_top_eV": {"+2": 1.25, "0": 1.3, "-1": 1.51, "-2": 1.59}, "formation_energy_with_fermi_level_in_mid_gap_eV": 0.6, "growth_for_these_energies": {"favours_the_defect": "most", "chemical_potentials_from_elements_at_0_K_eV": {"Pt": -0.99}, "in_equilibrium_with": ["solid PtSe₂ from the Materials Project", "solid Tl₂Se (structure by analogy)"]}, "opposite_growth": {"chemical_potentials_from_elements_at_0_K_eV": {"Pt": 0.0}, "in_equilibrium_with": ["elemental Pt"], "adds_to_formation_energy_eV": 0.99}, "capture_of_a_carrier": {"charge_before": 0, "captures": "electron", "zero_phonon_line_eV": 0.77, "relaxation_energy_eV": 0.48, "mean_phonon_energy_meV": 15, "huang_rhys_factor": null, "classical_barrier_to_nonradiative_capture_eV": 0.05, "emission_peak_if_radiative_eV": null, "emission_width_at_300_K_eV": null}}, "ground_state": {"method": "r²SCAN", "program": "our DFT code", "energy_above_hull_meV_per_atom": 0, "magnetic_order": "none"}, "notes_on_the_results": {"notes": ["Charges from +2 to −2 were calculated, in a supercell of 48 atoms whose images lie 9.6 Å apart. There, at one mean-value k-point, away from Γ, VASP relaxed 17 defect structures with PBEsol, and then, with r²SCAN, the best at each charge that the defect held. A relaxation stops, often at its first step in the second functional, once it is predicted to gain under 4 meV more in the first or 8 meV in the second, and that gain is counted. One that runs out of steps may have up to 50 meV left. The size correction (after Kumagai and Oba) uses a static permittivity of 18 to 20 by axis. Of two sites it is on the one that is lowest at a charge of 0, by 0.48 eV in PBEsol. Its other charges were started only there, and on another site its levels may differ.", "Aligned by the mean electrostatic potential, HSE06's valence-band top lies 0.12 eV below r²SCAN's, and its conduction-band bottom 0.18 eV above r²SCAN's, whose gap is 0.69 eV with the supercell's settings. These values leave out spin–orbit coupling, which narrows the ground state's gap by 0.03 eV. Unless it is said below, a deep level stays put while those edges move, so its depth changes by that edge's shift.", "The level (+2/0) takes more than one electron at once, but there the charge +1 lies 0.09 eV higher, so near that a negative U isn't shown. The level (0/−2) takes more than one electron at once, but there the charge −1 lies 0.07 eV higher, so near that a negative U isn't shown.", "At a charge of 0, its 4 nearest Se (at first 2.48 Å away) move by up to 0.2 Å outwards and 0.4 Å inwards, and its 2 nearest Tl (at first 2.99 Å away) move about 0.4 Å inwards, and two Se have formed a bond of 2.56 Å. At a charge of +2, its 4 nearest Se (at first 2.48 Å away) move about 0.4 Å inwards, and its 2 nearest Tl (at first 2.99 Å away) move about 0.1 Å outwards, and 4 atoms have between them formed 2 Se–Se bonds of 2.51 Å. At a charge of −2, one Tl atom nearby moves 1.0 Å towards the site, and then has 2 Pt at 3.07 Å and 6 Se at 3.19 to 3.70 Å, while one other Tl atom moves 1.0 Å towards the site.", "At a charge of 0 the defect can capture an electron from the conduction-band bottom, which frees 0.77 eV. The atoms then move, by 15.6 amu^½ Å in mass-weighted distance, and give 0.48 eV to phonons, so the emission peaks at 0.29 eV. By the forces that set off that motion, the phonons' mean energy is 15 meV, and so the Huang–Rhys factor is 32. That makes the band 0.20 eV wide at half its height in the cold, and 0.38 eV at 300 K. The two states' parabolas cross 0.05 eV up, which is the classical barrier to capture without light. Any error in HSE06's gap passes into these energies. This capture is at the level (0/−1), 0.22 eV above the valence-band top and 0.77 eV below the conduction-band bottom. That isn't among the levels above, since the state at a charge of −1 misses being stable by 0.07 eV where it comes nearest. In that state, with one unpaired electron, one Tl atom nearby moves 1.0 Å towards the site, and then has 2 Pt at 3.04 to 3.07 Å and 5 Se at 3.19 to 3.70 Å, while one other Tl atom moves 1.0 Å towards the site. Stiff modes rule the phonons' mean energy, and far softer ones the atoms' motion, so that Huang–Rhys factor can't be trusted. By these energies so much of what the capture frees goes to phonons that it would hardly give light, so its peak and width are only for information. In our tests in GaN, this method's emission peaks were 0.15 to 0.9 eV too low.", "That near the valence-band top, and at so high a charge, (+2/0) may not lie in the gap at all, given the error of the correction for the cell's size.", "These numbers aren't settled, and are only for information. With the Fermi level at the valence-band top, the formation energy came out at 1.36 eV at a charge of +1.", "With the Fermi level less than 0.20 eV below the conduction-band bottom its energy is below zero, so it would form until it had pushed the Fermi level back.", "The level (+2/0) lies inside r²SCAN's own valence band, and would leave the gap if it moved with that edge to HSE06's. Only the nearest neighbours are listed, so longer bonds may be left out.", "The remaining notes are on the crystal's structure and ground state.", "Without spin–orbit coupling, a narrow gap in r²SCAN of a compound of Sb, Te, Hg or Tl can be too wide as well as too narrow."], "on_the_method": {"known_error": "This sort of defect wasn't checked systematically, but donors' levels deeper than 0.1 eV were 0.4 eV from measured ones on average, and anion vacancies' 0.6 eV; formation energies were 0.5 eV off for Schottky and Frenkel pairs, nearly all in halides, and a like calculation of neutral oxygen vacancies was 0.8 eV off."}}, "run_times": {"this_property": ["Our DFT code, r²SCAN single point, 2 runs (12 atoms): 5 s (36 k-points) and 16 s (150 k-points) on 4 vCPUs.", "Our DFT code, HSE06 single point with band energies (12 atoms, 80 k-points, bands at 7 k-points): 3.2 min on 16 vCPUs (AMD EPYC).", "Our DFT code, HSE06 single point (12 atoms, 80 k-points): 78 s on 16 vCPUs (AMD EPYC).", "Our DFT code, r²SCAN single point with band energies (12 atoms, 80 k-points, bands at 4 k-points): 11 s on 4 vCPUs (AMD EPYC).", "Our DFT code, r²SCAN DFPT Γ-point phonons, permittivity and Born charges with their ground state (12 atoms, 5×5×5 k-mesh, 175-point k-mesh for the density and further k-points of its own for the field's response): 99 s on 16 vCPUs (AMD EPYC).", "pydefect, finite-size charge corrections, 18 runs: 2 to 3 s each on 4 vCPUs, summing to 43 s.", "Its runs, timed or not, include those on the perfect crystal, and any on an element, but not those behind its hull of competing phases."]}}